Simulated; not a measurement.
{"formula": "Ca2LaPt9", "space_group": "R-3m", "property": "relaxed structure and formation energy", "method": {"name": "r²SCAN", "program": "our DFT code", "known_error": "On alloys and other crystals with few anions or none in our tests, it missed measured formation enthalpies by 0.05 eV per atom and volumes by 1.5% on average. Its competing phases and elements may have used any of our builds. Put on one zero, their energies agreed within 0.13 meV per atom in nine of ten, but about one magnetic run in fifty ended in another state."}, "notes": ["A learned potential took the relaxation's first steps, and DFT finished it. No distortion of lower symmetry was looked for, except any that an order of spins or orbitals brings, so the crystal may be unstable against one.", "The values with spin–orbit coupling rest on a further run, with no atom moved. All the others leave it out. In our tests on six compounds, our DFT code and VASP differed by 0.01 eV per atom on average in the coupling's effect on the formation energy.", "The hull is built from a list of measured and predicted phases of these elements, in the same method. Most of those were relaxed by a learned potential and then loosely by DFT, which in a few left the potential's cell as it was.", "In our tests the cohesive energies of 22 transition metals missed by 0.4 eV per atom on average, and a compound carries its elements' errors in proportion.", "The states at the Fermi level are averaged over about 0.1 eV.", "A label such as Pt1 counts that element's sites, in the structure's order.", "The formation energy is relative to fcc Ca, double hcp La and fcc Pt.", "Our list of phases has no other structure of this formula, so none was compared."], "structure": {"cell": {"a": 5.4, "c": 26.542}, "sites": [["Ca", "6c", 0, 0, 0.1425], ["La", "3a", 0, 0, 0], ["Pt", "3b", 0, 0, 0.5], ["Pt", "6c", 0, 0, 0.3326], ["Pt", "18h", 0.1653, 0.8347, 0.2486]], "relaxed_in": "r²SCAN", "before_relaxation": {"source": "a calculated one from the Open Quantum Materials Database", "space_group": "R-3m", "cell": {"a": 5.428, "c": 26.702}, "sites": [["Ca", "6c", 0, 0, 0.1424], ["La", "3a", 0, 0, 0], ["Pt", "3b", 0, 0, 0.5], ["Pt", "6c", 0, 0, 0.3326], ["Pt", "18h", 0.1653, 0.8347, 0.2485]]}}, "values": {"formation_energy_eV_per_atom": -0.927, "energy_above_hull_meV_per_atom": 1, "cohesive_energy_eV_per_atom": 5.86, "band_gap_eV": 0.0, "states_at_fermi_level_per_eV_per_atom": 0.59, "unenhanced_sommerfeld_coefficient_mJ_per_K2_per_mol_of_atoms": 1.39, "density_g_per_cm3": 14.68, "volume_Å3_per_atom": 18.62, "magnetic_order": "none", "formation_energy_with_spin_orbit_eV_per_atom": -0.899, "band_gap_with_spin_orbit_eV": 0.0, "states_at_fermi_level_with_spin_orbit_per_eV_per_atom": 0.59, "dimensions_of_bonding": 3, "is_polar": false, "nearest_neighbours_Å": {"Pt–Pt": 2.68, "Ca–Pt": 3.1, "La–Pt": 3.12}, "neighbours": {"Ca": "12 Pt (6 at 3.10, 3 at 3.18 and 3 at 3.21 Å), 3 Ca at 3.37 Å and 1 La at 3.78 Å", "La": "18 Pt (6 at 3.12 and 12 at 3.51 Å) and 2 Ca at 3.78 Å", "Pt1": "6 Pt at 2.68 Å and 6 Ca at 3.18 Å [icosahedron]", "Pt2": "9 Pt (3 at 2.71, 3 at 2.76 and 3 at 3.12 Å) and 3 La at 3.12 Å", "Pt3": "7 Pt at 2.68 to 2.76 Å, 3 Ca (2 at 3.10 and 1 at 3.21 Å) and 2 La at 3.51 Å [icosahedron]"}, "lowest_mixture_of_other_formulas": [{"formula": "CaPt2", "space_group": "Fd-3m", "share_of_atoms": 0.5, "formation_energy_eV_per_atom": -1.024, "structure_is_from": "the Materials Project"}, {"formula": "LaPt5", "space_group": "P6/mmm", "share_of_atoms": 0.5, "formation_energy_eV_per_atom": -0.83, "structure_is_from": "the Materials Project"}], "energy_above_that_mixture_meV_per_atom": 1}, "notes_on_the_results": {"notes": ["The relaxed crystal is itself among the listed phases, one from OQMD.", "No lower state came from starting with parallel spins."]}, "run_times": {"relaxation_and_ground_state": ["The learned potential PET-MAD, first guess at the structure, which DFT may not use (12 atoms): 12 s on 4 vCPUs (AMD EPYC).", "Our DFT code, r²SCAN single point, 5 runs (12 atoms): from 10 s (196 k-points, light settings) to 25 s (500 k-points) on 4 vCPUs (AMD EPYC), summing to 84 s.", "Our DFT code, r²SCAN relaxation (12 atoms, 196 k-points, 4 steps): 10 s on 16 vCPUs (AMD EPYC).", "Our DFT code, r²SCAN single point with band energies (12 atoms, 242 k-points, bands at 98 k-points): 10 s on 16 vCPUs (AMD EPYC).", "Our DFT code, r²SCAN single point with density of states (12 atoms, 108 k-points, 864-point k-mesh for the density of states): 11 s on 16 vCPUs (AMD EPYC).", "Our DFT code, r²SCAN+SOC single point with density of states (12 atoms, 108 k-points, 864-point k-mesh for the density of states): 20 s on 16 vCPUs (AMD EPYC).", "Together these used 20 vCPU-minutes."]}}